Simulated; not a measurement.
{"formula": "Sr3In3Al2", "space_group": "Cmcm", "property": "electric field gradients and quadrupole couplings", "method": {"name": "r²SCAN", "program": "dft", "known_error": "In our tests on 74 crystals, 83 quadrupole couplings of various elements lay typically 10% from the measured ones, and within 25% four times in five, though small ones can be far off."}, "notes": ["The gradients are for atoms at rest. Vzz is the tensor's principal value of largest size. A coupling is the size of eQVzz/h, for the isotope's tabulated quadrupole moment Q (Stone, IAEA, INDC(NDS)-0833, 2021). A site's number counts its element's sites in the structure's order.", "Spin–orbit coupling is left out, which can move the gradients at and beside In. In our tests it moved some heavy elements' by next to nothing, and Bi's in Bi₂Se₃ by over half."], "caution": "Some of these results are doubtful; see the notes after them.", "structure": {"cell": {"a": 4.865, "b": 11.815, "c": 16.413}, "sites": [["Sr", "4c", 0, 0.1296, 0.25], ["Sr", "8f", 0, 0.4131, 0.1085], ["In", "4c", 0, 0.8332, 0.25], ["In", "8f", 0, 0.1221, 0.0345], ["Al", "8f", 0, 0.2892, 0.5994]], "relaxed_in": "r²SCAN", "starting_structure": "a calculated one from the Alexandria database"}, "values": {"sites": {"Sr1": {"Vzz_1e21_V_per_m2": 1.33, "asymmetry": 0.6, "isotope": "87Sr", "quadrupole_coupling_size_MHz": 9.79, "highest_NQR_line_MHz": 1.58}, "Sr2": {"Vzz_1e21_V_per_m2": 2.85, "asymmetry": 0.09, "isotope": "87Sr", "quadrupole_coupling_size_MHz": 21.0, "highest_NQR_line_MHz": 3.5}, "In1": {"Vzz_1e21_V_per_m2": -2.49, "asymmetry": 0.95, "isotope": "115In", "quadrupole_coupling_size_MHz": 46.5, "highest_NQR_line_MHz": 7.14}, "In2": {"Vzz_1e21_V_per_m2": 6.94, "asymmetry": 0.2, "isotope": "115In", "quadrupole_coupling_size_MHz": 129, "highest_NQR_line_MHz": 21.5}, "Al": {"Vzz_1e21_V_per_m2": 0.55, "asymmetry": 0.48, "Vzz_axis": "at 82° to its shortest bond (to In)", "isotope": "27Al", "quadrupole_coupling_size_MHz": 1.95, "highest_NQR_line_MHz": 0.561}}}, "ground_state": {"method": "r²SCAN", "program": "dft", "energy_above_hull_meV_per_atom": 0, "magnetic_order": "none"}, "notes_on_the_results": {"notes": ["At Al, a coarser mesh of k-points changes the gradient by 5%.", "By Löwdin's projections, Al's p orbital along the axis of Vzz holds 0.72 electrons, and the two across it 0.74 each on average. These counts move charge from anions to cations, so they compare only between sites with like neighbours, and to about 0.03 electron. In our tests an imbalance of under 0.2 electron followed the gradient poorly.", "At Sr1, Sr2, In1 and In2, a coarser mesh of k-points may change the gradient by up to a quarter, or by 0.04 × 10²¹ V/m² where it is small.", "Where the asymmetry is near 1, Vzz's sign and axis say little."]}, "run_times": {"this_property": ["r²SCAN single point with electric field gradients, 2 runs (16 atoms): 13 s (240 k-points) and 20 s (480 k-points) on 16 vCPUs (AMD EPYC).", "r²SCAN single point (16 atoms, 240 k-points): 21 s on 16 vCPUs (AMD EPYC).", "Together these used 14 vCPU-minutes."]}}